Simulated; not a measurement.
{"formula": "ZnTe", "space_group": "F-43m", "property": "point defect", "of": {"defect": "Al on Zn's site"}, "method": {"name": "HSE06 supercell at one k-point, with the atoms held where r²SCAN+rVV10 left them after a search in PBEsol, and corrected for its size", "program": "VASP 6.6.1, with our DFT code for the band gap and the permittivities, and pydefect 0.10.1 for the correction", "known_error": "Twenty donors' levels were 0.13 eV from measured ones on average, but the eight deeper than 0.1 eV were 0.3 off and the worst 1.2."}, "notes": ["Charges from +1 to −1 were calculated, in a supercell of 54 atoms whose images lie 12.9 Å apart. There, at one mean-value k-point, away from Γ, VASP relaxed ten defect structures with PBEsol, and then, with r²SCAN+rVV10, the best at each charge that the defect held. A relaxation stops, often at its first step in the second functional, once it is predicted to gain under 4 meV more in the first or 8 meV in the second, and that gain is counted. One that runs out of steps may have up to 50 meV left. The size correction (after Kumagai and Oba) uses a static permittivity of 10.3.", "The remaining notes are on the crystal's structure and ground state.", "The gap in r²SCAN+rVV10 is typically 20 to 30% too narrow, by our tests.", "With spin–orbit coupling a gap in r²SCAN+rVV10 is usually too narrow, so it needn't be nearer the real one than the gap without."], "caution": "Some of these results are doubtful; see the notes after them.", "structure": {"cell": {"a": 6.082}, "sites": [["Zn", "4a", 0, 0, 0], ["Te", "4c", 0.25, 0.25, 0.25]], "relaxed_in": "r²SCAN+rVV10", "starting_structure": "a calculated one from the Materials Project"}, "values": {"host_band_gap_eV": 2.32, "stable_charges": [1, -1], "further_charges_may_be_stable": true, "transition_levels": [{"charges": "+1/-1", "above_valence_band_eV": 2.26, "below_conduction_band_eV": 0.06}]}, "ground_state": {"method": "r²SCAN+rVV10", "program": "our DFT code", "energy_above_hull_meV_per_atom": 0, "magnetic_order": "none"}, "notes_on_the_results": {"notes": ["VASP then ran HSE06 on four of the defect's structures and on the perfect cell, with the atoms held. Those are the states that were stable in r²SCAN or might become so, and the hybrid hasn't tested any other charge. The valence-band top is the perfect cell's highest level, moved by r²SCAN's step from its k-point to the true top, and the gap of 2.3 eV is HSE06's by our DFT code. These values leave out spin–orbit coupling, which narrows the ground state's gap by 0.28 eV.", "As the Fermi level rises through the gap, the defect's charge goes from +1 to −1. (+1/−1) lies 2.26 eV above the valence-band top and 0.06 eV below the conduction-band bottom. It takes more than one electron at once, but there the charge 0 lies 0.04 eV higher by a hydrogen-like estimate, so near that a negative U isn't shown.", "Counting from the valence-band top, the study from r²SCAN+rVV10's energies, in the same gap, has (+1/−1) at 2.18 eV.", "At a charge of +1, it has 4 Te at 2.65 Å, where Zn had 4 Te at 2.63 Å. At a charge of −1, it has 3 Te at 2.80 Å and 3 Zn at 2.94 to 2.97 Å, where Zn had 4 Te at 2.63 Å (of which 1 Te is now 4.26 Å away), and lies 2.0 Å off the site.", "At a charge of −1 it has moved so far that it is really an interstitial beside a vacancy. Only the nearest neighbours are listed, so longer bonds may be left out.", "The level (+1/−1) lies so near the conduction-band bottom that the charge −1 may not be stable.", "The remaining notes are on the crystal's structure and ground state.", "The crystal's relaxation began in space group P3_1 with 6 atoms in the primitive cell, and ended within 0.03 Å of the higher symmetry of space group F-43m."]}, "run_times": {"this_property": ["Our DFT code, r²SCAN single point, 2 runs (2 atoms): 4 s (6×6×6 k-mesh) and 6 s (9×9×9 k-mesh) on 4 vCPUs.", "Our DFT code, r²SCAN single point with band energies, 3 runs (2 atoms): from 5 s (7×7×7 k-mesh, bands at 4 k-points) to 7 s (6×6×6 k-mesh, bands at 45 k-points) on 4 vCPUs (AMD EPYC), summing to 18 s.", "Our DFT code, HSE06 single point with band energies (2 atoms, 6×6×6 k-mesh, bands at 3 k-points): 13 s on 16 vCPUs (AMD EPYC).", "Our DFT code, r²SCAN DFPT Γ-point phonons, permittivity and Born charges with their ground state (2 atoms, 7×7×7 k-mesh, further k-points of its own for the field's response): 16 s on 4 vCPUs (AMD EPYC).", "pydefect, finite-size charge corrections, 15 runs: 2 to 3 s each on 4 vCPUs, summing to 31 s.", "Its runs, timed or not, include those on the perfect crystal, and the semilocal search for the defect's structures."]}}